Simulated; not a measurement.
{"material": "amorphous Si₁₅Ge₅Te₄₅Se₃₅", "nominal_atomic_percent": {"Ge": 5.0, "Se": 35.0, "Si": 15.0, "Te": 45.0}, "how_its_cells_were_made": "A learned potential (a NEP) cooled 6 melts of about 100 atoms (starting temperature 1200 K) at 0.7 K/ps, under 0.3 GPa, and another, PET-MAD, annealed them. VASP, in r²SCAN+rVV10 without spin, then relaxed each glass's atoms and volume at 0 K. The melts were cooled under a load, which was chosen to bring six trial glasses near their measured densities. So fast a quench leaves more disorder than a real glass has, and the composition may really crystallise or unmix.", "caution": "Some of these results are doubtful; see the notes after them.", "cell": "Number 3 of 6. One cell's values scatter about the glass's.", "atoms_in_the_cell": {"Ge": 5, "Se": 35, "Si": 15, "Te": 45}, "structure": {"method": "A learned potential's quench, last relaxed in r²SCAN+rVV10 by our DFT code.", "cubic_cell_side_angstrom": 15.002, "positions_angstrom": {"Ge": [[8.05, 12.0, 2.42], [6.77, 5.55, 9.04], [12.52, 9.46, 2.27], [1.16, 5.55, 9.01], [8.59, 4.03, 6.31]], "Se": [[0.3, 9.8, 14.72], [1.82, 8.67, 3.89], [12.94, 6.99, 13.52], [8.97, 11.76, 9.87], [6.79, 5.59, 6.66], [0.24, 12.89, 13.88], [1.95, 1.25, 12.97], [13.66, 7.92, 5.73], [13.38, 8.56, 9.43], [11.83, 10.22, 0.11], [13.65, 7.38, 2.16], [9.87, 8.84, 12.44], [8.04, 10.09, 0.95], [12.32, 11.48, 11.58], [5.87, 9.97, 11.24], [7.72, 3.5, 9.88], [13.91, 11.06, 3.36], [13.74, 0.02, 11.6], [10.52, 4.73, 7.58], [5.0, 9.61, 2.9], [7.78, 11.38, 4.71], [9.96, 6.93, 0.84], [1.77, 7.68, 8.07], [3.61, 12.37, 12.47], [5.43, 13.22, 9.28], [8.11, 7.5, 9.52], [0.44, 10.69, 6.74], [2.28, 8.74, 11.75], [13.98, 4.74, 8.57], [4.57, 3.3, 4.66], [1.39, 6.51, 14.91], [7.79, 7.54, 3.8], [10.69, 5.46, 11.28], [4.13, 9.27, 14.64], [10.69, 9.32, 3.72]], "Si": [[14.94, 9.57, 4.8], [14.78, 8.64, 7.61], [0.03, 0.13, 13.48], [13.31, 10.84, 9.6], [3.3, 10.41, 4.18], [6.63, 9.42, 4.47], [8.94, 6.91, 11.56], [11.12, 8.19, 14.28], [5.61, 12.25, 11.35], [2.07, 8.53, 14.02], [14.47, 7.73, 0.08], [3.97, 10.09, 12.5], [14.19, 12.79, 11.84], [9.12, 8.57, 2.23], [9.92, 3.99, 9.65]], "Te": [[6.3, 13.58, 1.34], [1.73, 13.97, 7.49], [13.72, 14.62, 4.94], [8.74, 13.97, 8.57], [11.39, 14.82, 8.59], [6.45, 3.12, 2.88], [7.98, 0.56, 12.01], [3.08, 0.46, 0.16], [5.47, 5.79, 1.77], [13.87, 3.56, 14.64], [3.06, 4.02, 8.03], [4.75, 0.51, 10.19], [4.57, 14.05, 3.5], [14.0, 1.0, 0.59], [7.4, 0.7, 4.27], [0.86, 0.84, 3.85], [10.46, 13.04, 2.47], [11.24, 2.03, 10.46], [7.58, 12.97, 12.76], [7.5, 1.7, 6.86], [4.11, 4.38, 14.82], [10.21, 14.29, 0.07], [9.37, 4.22, 3.81], [3.21, 5.33, 3.79], [14.01, 3.75, 11.04], [6.12, 2.01, 13.6], [2.31, 12.41, 3.05], [11.05, 3.43, 14.19], [12.11, 11.67, 7.47], [9.85, 10.26, 7.98], [7.92, 3.99, 14.29], [11.75, 5.48, 4.4], [12.51, 1.83, 6.16], [6.93, 6.23, 12.93], [13.77, 3.52, 4.21], [4.45, 5.29, 10.19], [5.73, 8.82, 6.73], [2.91, 0.81, 5.85], [0.58, 11.85, 9.97], [1.04, 4.6, 5.67], [4.1, 11.03, 6.51], [1.23, 5.44, 11.57], [10.12, 1.86, 1.23], [2.0, 0.26, 9.9], [2.47, 2.82, 1.43]]}}, "density": {"method": "The volume that VASP's r²SCAN+rVV10 gave after the learned potential's quench.", "known_error": "It was about 4% under the measured density in 32 chalcogenide glasses and films.", "g_per_cm3": 4.57}, "thermal_conductivity": {"method": "Calculated by the harmonic theory of Allen and Feldman, in r²SCAN+rVV10 without spin, by our plane-wave PAW DFT code. That relaxed the cell's atoms again at its volume, to 0.003 eV/Å, and found its force constants by perturbation theory, at 300 eV and Γ. They were interpolated to 4×4×4 wavevectors, with the long-ranged forces of the Born charges. A mode's diffusivity sums its couplings to the others by the heat flux, and we gave that sum's delta function a Gaussian's standard deviation of 0.35 meV, which is four spacings of the lower half of the modes. The modes have Bose–Einstein statistics, and the structure is frozen at every temperature. Anharmonicity, the long free paths of sound waves, any electrons' heat and a film's interfaces are left out.", "known_error": "It usually reads low, and it failed its check on changes. For about 35 chalcogenide glasses and films at room temperature, it gave a median of about 0.75 of the measured value, and 0.6 to 1.15 for eight in ten. Most bulk selenides read about 0.7, as did Ge₂Sb₂Te₅, the best-measured film, while one laboratory's films and two Te-rich glasses mostly read high. It followed the changes among bulk Ge–Ga–Se glasses, but among like tellurides it did worse than assuming none. Other temperatures are unchecked, and many such glasses soften or crystallise below 600 K.", "at_300_k_w_per_m_k": 0.118, "along_x_y_and_z_at_300_k_w_per_m_k": [0.148, 0.0968, 0.109], "by_temperature_w_per_m_k": {"100 K": 0.108, "150 K": 0.113, "200 K": 0.116, "250 K": 0.117, "300 K": 0.118, "400 K": 0.119, "500 K": 0.119, "600 K": 0.12}}, "dielectric_response": {"method": "Perturbation theory in r²SCAN+rVV10 by our DFT code, on one shifted k-point, with the ions' part from the harmonic modes at Γ. One soft mode can dominate that part in a cell.", "known_error": "These weren't checked against measurements, and defect levels in a quenched cell's gap can inflate them. In 99 chalcogenide cells the electronic constant was a median 6% above that of a method in VASP, and the static one 9%. In this cell, the program warned that the k-points may be too few for this response.", "electronic_dielectric_constant": 9.18, "static_dielectric_constant": 15.0, "mean_born_charges_e": {"Ge": 2.49, "Se": -1.33, "Si": 2.42, "Te": -0.05}}, "notes_on_the_results": {"caution": ["Some or all of this glass's cells have partly unmixed, into domains about as wide as a cell. So the values can depend on the cell's size, and needn't be a uniform glass's. "]}, "run_times": ["r²SCAN+rVV10 relaxation, perturbation theory with a field and Allen–Feldman sums in our DFT code (100 atoms): 2,865 s on 16 vCPUs (AMD EPYC)."]}